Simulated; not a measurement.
{"formula": "CaMg2AsP", "space_group": "P3m1", "property": "lattice thermal conductivity", "of": {"temperature_K": 300}, "method": {"name": "the phonons' Boltzmann equation with three-phonon, four-phonon and isotope scattering, and wave-like tunnelling between branches, on forces from r²SCAN", "program": "The DFT code, phono3py 4.13 and FourPhonon 1.3, with our own scripts for the force constants", "known_error": "In our test of r²SCAN near 300 K on 44 crystals that are bonded in three dimensions, it lay typically 13% above single crystals' measured values and 50% above polycrystals', and one in ten was off by a factor of 2."}, "notes": ["As and P are ordered here on sites with like surroundings, over which a real sample may mix them at random. The conductivity is the ordered model's. Scattering by disorder is left out, so the disordered alloy's may be several times lower, above all where it mixes unlike masses.", "The conductivity is a mean over directions, for the perfect lattice as it is at 0 K, whether or not that survives to this temperature.", "The force constants were fitted to the forces in 166 randomly displaced supercells, with Born charges found by perturbation theory with r²SCAN.", "The strongest bonds set the cubic forces' share, which says little of a loosely held atom.", "The carriers' medians are weighted by the heat that each mode carries, and that of the free path needn't be the product of the other two. These medians follow whichever modes still carry the heat, so more scattering can raise them.", "Branches are counted from the lowest at each wavevector.", "The phonons' mesh has 2,601 wavevectors, and a listed mode's share of the heat is that of all its equivalent wavevectors together. The modes nearest Γ also stand for the longer waves that the mesh misses, so their shares, and those of the lowest frequencies, depend on the mesh.", "Tunnelling between branches is in the conductivity, and is left out of the shares of the heat and of the medians.", "The grains' walls are taken to scatter every phonon. The values by axis within one grain include tunnelling.", "An element's sites are numbered in the order in which the structure lists them.", "Wavevectors q are in the reciprocal axes of the conventional cell.", "The remaining notes are on the crystal's structure and ground state.", "The gap in r²SCAN is typically 20 to 30% too narrow, by our tests."], "structure": {"cell": {"a": 4.288, "c": 7.034}, "sites": [["Ca", "1a", 0, 0, 0], ["Mg", "1b", "1/3", "2/3", 0.3573], ["Mg", "1c", "2/3", "1/3", 0.626], ["As", "1b", "1/3", "2/3", 0.7464], ["P", "1c", "2/3", "1/3", 0.2509]], "relaxed_in": "r²SCAN", "starting_structure": "a calculated one from the Open Quantum Materials Database"}, "values": {"conductivity_W_per_m_K": 5.9, "conductivity_by_axis_W_per_m_K": {"a": 6.5, "b": 6.5, "c": 4.7}, "isotopically_pure_conductivity_W_per_m_K": 6.0, "conductivity_in_100_nm_grains_W_per_m_K": 4.2, "conductivity_by_axis_within_one_100_nm_grain_W_per_m_K": {"a": 4.7, "b": 4.7, "c": 3.1}, "frequency_below_which_heat_is_carried_in_100_nm_grains_cm-1": {"50%": 97, "90%": 182}, "percent_of_heat_by_the_lowest_three_branches_in_100_nm_grains": 78, "lattice_thermal_diffusivity_mm2_per_s": 3.5, "isochoric_heat_capacity_MJ_per_m3_K": 1.68, "heat_carriers": {"median_free_path_nm": 27, "median_speed_km_per_s": 3.1, "median_lifetime_ps": 8.3, "percent_of_heat_capacity_that_carries_half_the_heat": 1.9}, "frequency_below_which_heat_is_carried_cm-1": {"50%": 83, "90%": 157}, "percent_of_heat_by_frequency_cm-1": {"0 to 20": 2, "20 to 40": 17, "40 to 60": 13, "60 to 80": 16, "80 to 100": 15, "100 to 120": 15, "120 to 140": 7, "140 to 160": 4, "160 to 180": 2, "180 to 200": 3, "over 200": 4}, "percent_of_heat_by_branch": {"1": 27, "2": 27, "3": 29, "4": 3, "5": 4, "6": 1, "7 to 15": 8}, "modes_that_carry_the_most_heat": [{"branch": 3, "at": "q = (1/17, 0, 0)", "equivalent_wavevectors": 6, "frequency_cm-1": 34, "speed_km_per_s": 6.3, "lifetime_ps": 32, "percent_of_heat": 3.3}, {"branch": 2, "at": "q = (1/17, 0, 1/9)", "equivalent_wavevectors": 6, "frequency_cm-1": 29, "speed_km_per_s": 3.8, "lifetime_ps": 94, "percent_of_heat": 3.1}, {"branch": 1, "at": "q = (1/17, 0, 0)", "equivalent_wavevectors": 6, "frequency_cm-1": 20, "speed_km_per_s": 3.6, "lifetime_ps": 69, "percent_of_heat": 2.4}, {"branch": 3, "at": "q = (0, 1/17, 1/9)", "equivalent_wavevectors": 6, "frequency_cm-1": 47, "speed_km_per_s": 6.1, "lifetime_ps": 23, "percent_of_heat": 1.9}, {"branch": 1, "at": "q = (1/17, 0, 1/9)", "equivalent_wavevectors": 6, "frequency_cm-1": 28, "speed_km_per_s": 3.6, "lifetime_ps": 62, "percent_of_heat": 1.9}, {"branch": 1, "at": "q = (0, 1/17, 1/9)", "equivalent_wavevectors": 6, "frequency_cm-1": 28, "speed_km_per_s": 3.6, "lifetime_ps": 50, "percent_of_heat": 1.5}, {"branch": 3, "at": "q = (0, 0, 1/9)", "equivalent_wavevectors": 2, "frequency_cm-1": 31, "speed_km_per_s": 5.8, "lifetime_ps": 47, "percent_of_heat": 1.5}, {"branch": 3, "at": "q = (1/17, 1/17, 1/9)", "equivalent_wavevectors": 12, "frequency_cm-1": 65, "speed_km_per_s": 5.8, "lifetime_ps": 11, "percent_of_heat": 1.4}], "heat_capacity_weighted_anharmonic_linewidth_percent_of_frequency": 1.1, "cubic_forces_at_classical_thermal_displacements_percent_of_harmonic": 18, "four_phonon_percent_of_heat_carrying_phonons_scattering": 6, "tunnelling_percent_of_conductivity": 1}, "ground_state": {"method": "r²SCAN", "program": "dft", "energy_above_hull_meV_per_atom": 4, "magnetic_order": "none"}, "notes_on_the_results": {"notes": ["The conductivity would be 7% higher without four-phonon scattering, and 1% lower in the relaxation-time approximation.", "Our own correction for the longest sound waves, which phono3py's mesh samples poorly, gives 8% of the conductivity.", "By the fitted force constants, the lowest optical mode at Γ is 138 cm⁻¹, moving the atoms mostly perpendicular to c, with 43% of its kinetic energy on As, 22% on P, 20% on Mg (14% on Mg1) and 15% on Ca; and the lowest mode of the waves that double the cell, at A, is 77 cm⁻¹, moving the atoms mostly perpendicular to c, with 67% of its kinetic energy on As and 22% on Mg (18% on Mg2). A mode can be low because its atoms are heavy, so these shares needn't show which atom is held most loosely.", "A separate calculation of its harmonic spectrum, by frozen waves, found no imaginary mode at its own wavevectors."]}, "run_times": {"this_property": ["Drawing of randomly displaced supercells: 1 s on 4 vCPUs (Intel Xeon).", "r²SCAN single point, 156 runs: from 8 s (20 atoms, 2×2×2 k-mesh) to 24 s (30 atoms, 12 k-points) on 4 vCPUs (AMD EPYC), summing to 40 min.", "r²SCAN single point, 14 runs (30 atoms): from 5 s (16 k-points) to 13 s (3×3×3 k-mesh) on 16 vCPUs, summing to 2.2 min.", "r²SCAN DFPT permittivity and Born charges with their ground state (5 atoms, 196 k-points, further k-points of its own for the field's response): 27 s on 4 vCPUs (AMD EPYC).", "phono3py and FourPhonon, phonon Boltzmann transport with three-phonon scattering and randomly sampled four-phonon processes, after a fit of force constants to given forces (5 atoms, 2,601 three-phonon q-points): 4.8 min on 16 vCPUs (AMD EPYC).", "Together these used 4.5 vCPU-hours."]}}